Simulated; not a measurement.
{"property": "adsorption energy", "adsorbate": "NEt3", "adsorbate_name": "triethylamine", "adsorbate_formula": "C6H15N", "surface": "Ru(0001), with a quarter layer of O in hcp hollows (2×2)", "series": ["Adsorption of NEt3 on metals with adsorbed O, changing the metal, with its usual cover of O", "Adsorption of NEt3 on the metals, nitrides and oxides that meet in selective deposition, changing the surface", "Adsorption of NEt3 on Ru(0001), changing how the surface is ended"], "definition": "The energy of the slab with one adsorbate, less those of the relaxed clean slab and the free adsorbate, so that a negative one means binding. It has no zero-point, thermal or spin–orbit term.", "method": "Plane-wave PAW DFT, with a dipole correction and Gaussian smearing of 0.2 eV, extrapolated to none. r²SCAN+rVV10 relaxed the slabs at a cutoff of 570 eV with a shifted 2×2 mesh, and their energies are single points with a shifted 3×3 mesh. rev-vdW-DF2 and vdW-DF2 each relaxed the lowest structure and its references again, with no search of its own (so a looser form may be lower in it) and with the slab scaled to its own lattice, at 510 eV (570 for vdW-DF2). The free adsorbate is in a box, at Γ with 0.01 eV of smearing, relaxed from a conformer that the learned potential OrbMol chose. The DFT code's cutoffs are the middle of a smooth edge, and its single points have its search for lower electronic states. The slab's runs have no spin.", "slab": "The slab was cut from the bulk crystal, with 4 atomic layers. The lowest 2 are held at the bulk's places. Its cell has 64 Ru and 4 O, and one adsorbate on one side, which is 0.99 per nm².", "search": "The learned potential PET-MAD with D3 and another learned potential proposed poses from 240 starts and 48 further moves. DFT took a few steps in 10 trials, and went on to relax 5. The search was for the whole molecule, and didn't look for its reactions, whose products may lie much lower. Starts were put in contact, so a barrier may lie between the gas and a structure here.", "known_errors": "This sort of face wasn't checked against measurements. On others r²SCAN+rVV10 mostly bound small adsorbates too strongly, with mean errors of 23% for atoms, radicals and CO on bare metals, 31% for other molecules there and 41% on bare conducting compounds. Against the RPA on its own structures, on Cu, Ru, Mo and TiN, r²SCAN+rVV10 bound molecules more strongly by 0.42 eV on average (44%, in 38 cases), and atoms and radicals by 0.45 eV (12%, in 17). rev-vdW-DF2 did so by 21% and 13%. In 70 random cases, two searches that were at least as thorough as this one differed by over 0.05 eV in five (by up to 1.2 eV, or about 50%), and in a sixth only one of them found a minimum with the molecule whole. So a lower structure is missed in a few per cent or more. In 25 cases, 1.3 to 2 times the area moved the energy by 0.02 eV on average (1%), and 0.19 at most. On ten metallic faces two more held layers moved CO's and O's energies by 0.06 eV on average (2%), and by 0.13 at most.", "adsorption_energy_eV": {"r²SCAN+rVV10": -1.23, "rev-vdW-DF2": -1.05, "vdW-DF2": -0.82}, "agreement": "The 3 functionals agree on the sign. They span 0.41 eV, or 33% of r²SCAN+rVV10's value.", "log10_of_the_desorption_rate_per_s": {"about": "Only an estimate, which takes the binding energy for the barrier. Its prefactor of 1e16 per second is assumed, and could be off by two or three powers of ten. Each 0.1 eV of error in the energy is about another, and r²SCAN+rVV10 mostly binds too strongly, so the true rate is probably higher, and may lie outside the range. A reaction may come first.", "150 °C": {"r²SCAN+rVV10": 1, "range_over_the_functionals": [1, 6]}, "300 °C": {"r²SCAN+rVV10": 5, "range_over_the_functionals": [5, 9]}}, "in_r²SCAN+rVV10": {"geometry": {"about": "A bond here is a distance within 0.4 Å of the sum of two covalent radii, or 0.3 Å with H.", "binding": "1 of its H is bonded to 1 Ru of the surface.", "bonds_to_the_surface": {"adsorbate H (which had bonds to 1 C) to surface Ru": {"ang": [1.96], "bond_index_ICOBI": [0.11]}}, "height_of_its_lowest_C_over_the_outermost_O_ang": 1.89, "its_most_changed_bonds_free_and_adsorbed_ang": {"C–H": [[1.106, 1.188], [1.106, 1.118], [1.091, 1.088], [1.091, 1.088]], "C–N": [[1.462, 1.411], [1.461, 1.449], [1.461, 1.465]]}, "largest_move_in_the_slab_but_for_H_ang": {"O": 0.04}, "shortest_distance_to_its_periodic_images_ang": 5.56}, "parts_of_the_energy_eV": {"straining_the_slab": 0.02, "straining_the_adsorbate": 0.25, "between_its_periodic_images_without_the_slab": -0.01, "joining_the_two_in_those_shapes": -1.49}, "rVV10's_term_within_the_whole_eV": -0.65, "bader_charges_e": {"net_on_the_adsorbate's_atoms": 0.23, "at_its_closest_bonds_before_and_after": {"adsorbate H (which had bonds to 1 C)": [-0.04, -0.09], "surface Ru": [-0.01, -0.01]}}, "dipole_of_the_free_adsorbate_debye": 0.47, "work_function_clean_and_covered_eV": [5.29, 4.21], "d_band_centre_of_the_clean_site_from_the_fermi_level_eV": {"Ru": -1.64}, "other_relaxed_structures": [{"binding": "Its H is near enough to the surface's Ru for a long or partial bond.", "closest_bonds": ["adsorbate H (which had bonds to 1 C) to surface Ru, 2.21 Å"], "energy_from_the_same_zero_eV": -1.22}, {"binding": "1 of its H is bonded to 1 Ru of the surface.", "closest_bonds": ["adsorbate H (which had bonds to 1 C) to surface Ru, 2.00 Å"], "energy_from_the_same_zero_eV": -1.19}, {"binding": "Its N is near enough to the surface's Ru for a long or partial bond.", "closest_bonds": ["adsorbate N (which had bonds to 3 C) to surface Ru, 2.58 Å"], "energy_from_the_same_zero_eV": -1.17}, {"binding": "Its N is bonded to 1 Ru of the surface; 1 of its H is bonded to 1 Ru of the surface. Within the slab 1 Ru–O bond opened and 1 Ru–O bond formed.", "closest_bonds": ["adsorbate N (which had bonds to 3 C) to surface Ru (which had 1 O among its neighbours), 2.41 Å", "adsorbate H (which had bonds to 1 C) to surface Ru, 2.05 Å"], "energy_from_the_same_zero_eV": -1.02}], "structure": {"about": "In Å, from the slab's nearest atom, with z along the outward normal.", "cell_ang": [[10.788, 0.0, 0.0], [-5.394, 9.343, 0.0], [0.0, 0.0, 28.0]], "adsorbate": ["C -1.50 0.05 3.61", "C -0.14 0.45 3.09", "N 0.98 -0.08 3.77", "C 0.96 -1.54 3.85", "C 2.21 -2.18 4.42", "C 2.23 0.58 3.45", "C 2.30 2.03 3.88", "H -1.72 -1.01 3.47", "H -2.27 0.61 3.07", "H -1.57 0.30 4.67", "H -0.09 0.07 1.96", "H -0.05 1.53 2.99", "H 0.78 -1.95 2.83", "H 0.10 -1.82 4.45", "H 3.06 -2.09 3.75", "H 2.02 -3.25 4.57", "H 2.47 -1.75 5.39", "H 2.41 0.54 2.35", "H 3.04 0.02 3.91", "H 3.30 2.42 3.66", "H 2.11 2.13 4.95", "H 1.59 2.66 3.34"], "nearest_atoms_of_the_slab": ["Ru 0.00 0.00 0.00", "Ru 2.71 0.08 0.07", "O 0.01 3.10 1.21", "O 2.73 -1.60 1.19", "O -2.69 -1.58 1.20", "Ru 1.28 -2.40 0.06", "Ru 1.44 2.30 0.05", "Ru -2.70 0.08 0.06", "Ru -1.42 2.29 0.06", "Ru 3.98 2.29 0.06", "O 5.41 3.10 1.21", "Ru -1.26 -2.40 0.06", "Ru -3.96 2.28 0.07", "Ru 5.40 -0.01 -0.03", "Ru 4.15 -2.40 0.06"]}}, "as_the_other_functionals_relaxed_it": {"rev-vdW-DF2": {"lattice_longer_by_percent": 0.5, "bond_from_its_H_to_Ru_ang": 1.99}, "vdW-DF2": {"lattice_longer_by_percent": 3.6, "binding": "Its H is near enough to the surface's Ru for a long or partial bond.", "distance_from_its_H_to_Ru_ang": 2.15}}, "orbital_levels_from_the_vacuum_eV": {"about": "An empty level within 1.2 eV of the vacuum is left out.", "r²SCAN+rVV10": {"free_adsorbate": {"highest_filled": -5.05}}}, "runs_below": "They are those on the slab with its adsorbate, and any that ran out of memory. The references' had like inputs, and are left out with their warnings. The first steps were stopped after six on purpose, which the DFT code can call a failure.", "run_times": ["relaxations with a learned potential, and not DFT (90 atoms): 30 s on one shared H100.", "search for poses with the learned potential PET-MAD-S 1.6.0 and D3 (90 atoms): 1,384 s on 16 vCPUs (AMD EPYC).", "r²SCAN+rVV10 first steps from several poses in the DFT code, 3 runs (90 atoms): 677 to 1,296 s each on 8 vCPUs (AMD EPYC).", "r²SCAN+rVV10 relaxation, 4 runs (90 atoms): 105 to 982 s each on 8 vCPUs (AMD EPYC).", "r²SCAN+rVV10 single point, 5 runs (90 atoms): 423 to 643 s each on 8 vCPUs (AMD EPYC).", "rev-vdW-DF2 relaxation (90 atoms): 553 s on 8 vCPUs (AMD EPYC).", "rev-vdW-DF2 single point (90 atoms): 113 s on 8 vCPUs (AMD EPYC).", "vdW-DF2 relaxation (90 atoms): 1,021 s on 8 vCPUs (AMD EPYC).", "vdW-DF2 single point (90 atoms): 137 s on 8 vCPUs (AMD EPYC)."]}